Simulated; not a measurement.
{"formula": "ZnN4H8Cl2", "space_group": "C2/m", "property": "spin–orbit splittings at the band edges", "method": {"name": "r²SCAN with spin–orbit coupling", "program": "dft", "known_error": "In our tests on 11 semiconductors with no atom heavier than tellurium, r²SCAN's split-off energies were typically 5% under the measured ones (in Carrier and Wei, arXiv:cond-mat/0403409), while its gaps are usually too narrow, and its spin splittings have had only one test against measurement (Sakano et al., arXiv:1205.3005)."}, "notes": ["The bands, and so the gap, were made self-consistent with spin–orbit coupling, with no atom moved.", "The crystal has an inversion, which with time reversal keeps every level twofold, so no band's spins are split.", "Coordinates of k are in the reciprocal axes of the conventional cell.", "The remaining notes are on the crystal's structure and ground state.", "The gap in r²SCAN+rVV10 is typically 20 to 30% too narrow, by our tests."], "values": {"r²SCAN_gap_without_the_coupling_eV": 5.25, "r²SCAN_gap_with_the_coupling_eV": 5.25, "valence_top_at": "zone-boundary point k = (0, 0, 0.5)", "conduction_bottom_at": "near k = (0.29, 0, −0.14)", "valence_spin_splitting_meV": 0, "valence_spin_splitting_coefficient_α_eV_Å": 0, "conduction_spin_splitting_meV": 0, "conduction_spin_splitting_coefficient_α_eV_Å": 0}, "structure": {"cell": {"a": 8.854, "b": 7.881, "c": 4.111, "beta": 106.53}, "sites": [["Zn", "2a", 0, 0, 0], ["N", "8j", 0.0509, 0.1901, 0.3911], ["H", "8j", 0.0525, 0.3086, 0.2909], ["H", "8j", 0.161, 0.1644, 0.5457], ["Cl", "4i", 0.2913, 0, 0.0316]], "relaxed_in": "r²SCAN+rVV10", "starting_structure": "a measured one from the Crystallography Open Database"}, "ground_state": {"method": "r²SCAN+rVV10", "program": "dft", "energy_above_hull_meV_per_atom": 150, "magnetic_order": "none"}, "notes_on_the_results": {"notes": ["Without the coupling, neither edge is a threefold level that lies clear of the other bands, so no split-off energy is given."]}, "run_times": {"this_property": ["r²SCAN single point, 2 runs (15 atoms): 3 s (75 k-points) and 7 s (288 k-points) on 4 vCPUs.", "r²SCAN single point with band energies, 2 runs (15 atoms, 75 k-points): 4 s (bands at 37 k-points) and 6 s (bands at 116 k-points) on 4 vCPUs.", "r²SCAN+SOC single point with band energies (15 atoms, 75 k-points, with a search for the band edges over many further k-points): 11 s on 16 vCPUs (AMD EPYC).", "Together these used 4.3 vCPU-minutes."]}}